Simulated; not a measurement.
{"formula": "LiSn", "space_group": "I4_1/amd", "property": "relaxed structure and formation energy", "method": {"name": "r²SCAN", "program": "dft", "known_error": "On alloys and other crystals with few anions or none in our tests, it missed measured formation enthalpies by 0.05 eV per atom and volumes by 1.5% on average. Its competing phases and elements may have used one too. Put on one zero, their energies agreed within 0.13 meV per atom in nine of ten, but about one magnetic run in fifty ended in another state."}, "notes": ["A learned potential took the relaxation's first steps, and DFT finished it. No distortion of lower symmetry was looked for, except any that an order of spins or orbitals brings, so the crystal may be unstable against one.", "The values with spin–orbit coupling rest on a further run, with no atom moved. All the others leave it out.", "The hull is built from a list of measured and predicted phases of these elements, in the same method. Most of those were relaxed by a learned potential and then loosely by DFT, which in a few left the potential's cell as it was.", "The states at the Fermi level are averaged over about 0.1 eV.", "A label such as Li1 counts that element's sites, in the structure's order.", "The formation energy is relative to bcc Li and grey Sn.", "r²SCAN puts grey tin, the reference for Sn, about 0.1 eV per atom too far below white tin, the metal (against the real difference in Mehl et al., arXiv:2010.07168). So a metal's formation energy can be about 0.1 eV too high for each Sn atom, as our fit to measured intermetallics also finds, with a wide scatter. That changes its energy above the hull only where elemental Sn is a competing phase."], "structure": {"origin_choice": 2, "cell": {"a": 4.436, "c": 25.726}, "sites": [["Li", "4a", 0, 0.75, 0.125], ["Li", "8e", 0, 0.25, 0.0374], ["Sn", "4b", 0, 0.25, 0.375], ["Sn", "8e", 0, 0.25, 0.204]], "relaxed_in": "r²SCAN", "before_relaxation": {"source": "a calculated one from the Materials Project", "space_group": "I4_1/amd", "origin_choice": 2, "cell": {"a": 4.428, "c": 25.668}, "sites": [["Li", "4a", 0, 0.75, 0.125], ["Li", "8e", 0, 0.25, 0.0378], ["Sn", "4b", 0, 0.25, 0.375], ["Sn", "8e", 0, 0.25, 0.2041]]}}, "values": {"formation_energy_eV_per_atom": -0.329, "energy_above_hull_meV_per_atom": 0, "cohesive_energy_eV_per_atom": 2.75, "band_gap_eV": 0.0, "states_at_fermi_level_per_eV_per_atom": 0.24, "unenhanced_sommerfeld_coefficient_mJ_per_K2_per_mol_of_atoms": 0.56, "density_g_per_cm3": 4.94, "volume_Å3_per_atom": 21.1, "magnetic_order": "none", "formation_energy_with_spin_orbit_eV_per_atom": -0.329, "band_gap_with_spin_orbit_eV": 0.0, "states_at_fermi_level_with_spin_orbit_per_eV_per_atom": 0.24, "dimensions_of_bonding": 3, "is_polar": false, "nearest_neighbours_Å": {"Li–Li": 2.94, "Li–Sn": 3.01, "Sn–Sn": 3.01}, "neighbours": {"Li1": "8 Sn (4 at 3.01 and 4 at 3.14 Å) and 4 Li at 3.16 Å", "Li2": "4 Li (2 at 2.94 and 2 at 3.16 Å) and 8 Sn (2 at 3.08, 4 at 3.14 and 2 at 3.16 Å) [cuboctahedron]", "Sn1": "4 Sn at 3.01 Å and 8 Li (4 at 3.14 and 4 at 3.16 Å)", "Sn2": "4 Sn (2 at 3.01 and 2 at 3.24 Å) and 8 Li (2 at 3.01, 2 at 3.08 and 4 at 3.14 Å)"}, "lowest_mixture_of_other_formulas": [{"formula": "Li5Sn4", "space_group": "C2/m", "share_of_atoms": 0.9, "formation_energy_eV_per_atom": -0.343, "structure_is_from": "Alexandria"}, {"formula": "Sn", "share_of_atoms": 0.1}], "energy_above_that_mixture_meV_per_atom": -20}, "measured": ["Measured on LiSn (P2/m): band gap 0 eV (metallic, no gap).", "Measured on LiSn (phase not stated): band gap 0 eV (metallic, no gap).", "Measured on LiSn (ζ): formation enthalpy -70.2 kJ/mol, or -0.364 eV/atom.", "Measured on LiSn (ζ): formation enthalpy -70.2 kJ/mol.", "Measured on LiSn (P2/m): volume 20.53 Å³/atom (diffraction)."], "notes_on_the_results": {"notes": ["Another structure of this formula, a measured one (COD 7221163) in space group P2/m, lies 1 meV per atom above the crystal, which counts as a tie, and its volume is about 2% smaller.", "The relaxed crystal is itself among the listed phases, one from the Materials Project, and the Materials Project or the COD lists a sample in its space group.", "No moments survive from a start with parallel spins."]}, "run_times": {"relaxation_and_ground_state": ["r²SCAN single point, 4 runs (12 atoms): from 10 s (49 k-points, spin-polarised) to 18 s (400 k-points) on 4 vCPUs (AMD EPYC), summing to 52 s.", "r²SCAN relaxation, 2 runs (12 atoms): 9 s (144 k-points, 6 steps) and 9 s (400 k-points, 4 steps) on 16 vCPUs (AMD EPYC).", "r²SCAN single point with band energies (12 atoms, 243 k-points, bands at 127 k-points): 9 s on 16 vCPUs (AMD EPYC).", "r²SCAN single point with density of states (12 atoms, 147 k-points, 1,176-point k-mesh for the density of states): 11 s on 16 vCPUs (AMD EPYC).", "r²SCAN+SOC single point with density of states (12 atoms, 147 k-points, 1,176-point k-mesh for the density of states): 22 s on 16 vCPUs (AMD EPYC).", "Together these used 19 vCPU-minutes."]}}